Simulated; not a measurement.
{"formula": "Mg3Al2Se6", "space_group": "R3", "property": "spin–orbit splittings at the band edges", "method": {"name": "r²SCAN with spin–orbit coupling", "program": "dft", "known_error": "In our tests on 11 semiconductors with no atom heavier than tellurium, r²SCAN's split-off energies were typically 5% under the measured ones (in Carrier and Wei, arXiv:cond-mat/0403409), while its gaps are usually too narrow, and its spin splittings have had only one test against measurement (Sakano et al., arXiv:1205.3005)."}, "notes": ["The bands, and so the gap, were made self-consistent with spin–orbit coupling, with no atom moved.", "Coordinates of k are in the reciprocal axes of the conventional cell.", "The remaining notes are on the crystal's structure and ground state.", "The gap in r²SCAN+rVV10 is typically 20 to 30% too narrow, by our tests."], "values": {"r²SCAN_gap_without_the_coupling_eV": 2.79, "r²SCAN_gap_with_the_coupling_eV": 2.76, "valence_top_at": "near k = (0.22, −0.14, 0.03)", "conduction_bottom_at": "Γ", "valence_spin_splitting_meV": 21, "conduction_spin_splitting_meV": 0, "conduction_spin_splitting_coefficient_α_eV_Å": "under 0.05"}, "structure": {"cell": {"a": 7.109, "c": 19.646}, "sites": [["Mg", "9b", 0.0048, 0.3133, 0], ["Al", "3a", 0, 0, 0.1686], ["Al", "3a", 0, 0, 0.5046], ["Se", "3a", 0, 0, 0.2907], ["Se", "3a", 0, 0, 0.6276], ["Se", "3a", 0, 0, 0.9449], ["Se", "9b", 0.0251, 0.3348, 0.1315]], "relaxed_in": "r²SCAN+rVV10", "starting_structure": "a calculated one, made by putting other elements into a structure from the Materials Project or the Crystallography Open Database and relaxing it with the learned potential PET-OMat"}, "ground_state": {"method": "r²SCAN+rVV10", "program": "dft", "energy_above_hull_meV_per_atom": 49, "magnetic_order": "none"}, "notes_on_the_results": {"notes": ["Without the coupling, neither edge is a threefold level that lies clear of the other bands, so no split-off energy is given.", "Spins at the valence edge: the band's two branches lie 21 meV apart. The edge lies 0.199 Å⁻¹ from Γ, where time reversal makes them meet, and 26 meV higher than the band there. That is more than the splitting, so the edge has been moved by something else, and no linear coefficient describes it. Close to Γ the band's branches part by 2αk, with α of 0.06 eV Å across [0 0 1] and next to nothing along it, which doesn't count as the edge's.", "Spins at the conduction edge: the band's two branches lie within 1 meV of each other. Near Γ they have no splitting that is linear in k, or one with a coefficient under 0.05 eV Å. The fit gives about 0.007, which is too small to be resolved here."]}, "run_times": {"this_property": ["r²SCAN single point, 2 runs (11 atoms): 13 s (50 k-points) and 27 s (162 k-points) on 4 vCPUs (AMD EPYC).", "r²SCAN single point with band energies, 3 runs (11 atoms, 50 k-points): from 18 s (bands at 15 k-points) to 25 s (bands at 32 k-points) on 4 vCPUs (AMD EPYC), summing to 65 s.", "r²SCAN+SOC single point with band energies (11 atoms, 50 k-points, with a search for the band edges over many further k-points): 45 s on 16 vCPUs (AMD EPYC).", "Together these used 19 vCPU-minutes."]}}